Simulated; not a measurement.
{"formula": "Ba2InGa3", "space_group": "Fmmm", "property": "electric field gradients and quadrupole couplings", "method": {"name": "r²SCAN", "program": "dft", "known_error": "In our tests on 74 crystals, 83 quadrupole couplings of various elements lay typically 10% from the measured ones, and within 25% four times in five, though small ones can be far off."}, "notes": ["The gradients are for atoms at rest. Vzz is the tensor's principal value of largest size. A coupling is the size of eQVzz/h, for the isotope's tabulated quadrupole moment Q (Stone, IAEA, INDC(NDS)-0833, 2021). A site's number counts its element's sites in the structure's order.", "Spin–orbit coupling is left out, which can move the gradients at and beside In. In our tests it moved some heavy elements' by next to nothing, and Bi's in Bi₂Se₃ by over half."], "caution": "Some of these results are doubtful; see the notes after them.", "values": {"sites": {"Ba1": {"Vzz_1e21_V_per_m2": -3.21, "asymmetry": 0.3, "isotope": "137Ba", "quadrupole_coupling_size_MHz": 18.3, "highest_NQR_line_MHz": 9.29}, "Ba2": {"Vzz_1e21_V_per_m2": -3.76, "asymmetry": 0.22, "isotope": "137Ba", "quadrupole_coupling_size_MHz": 21.5, "highest_NQR_line_MHz": 10.8}, "In": {"Vzz_1e21_V_per_m2": 3.79, "asymmetry": 0.03, "isotope": "115In", "quadrupole_coupling_size_MHz": 70.7, "highest_NQR_line_MHz": 11.8}, "Ga1": {"Vzz_1e21_V_per_m2": 3.44, "asymmetry": 0.45, "Vzz_axis": "along b", "isotope": "69Ga", "quadrupole_coupling_size_MHz": 14.2, "highest_NQR_line_MHz": 7.34}, "Ga2": {"Vzz_1e21_V_per_m2": 3.35, "asymmetry": 0.45, "Vzz_axis": "along b", "isotope": "69Ga", "quadrupole_coupling_size_MHz": 13.9, "highest_NQR_line_MHz": 7.17}}}, "structure": {"cell": {"a": 9.078, "b": 10.37, "c": 15.694}, "sites": [["Ba", "8f", 0.25, 0.25, 0.25], ["Ba", "8h", 0, 0.2499, 0], ["In", "8i", 0, 0, 0.1666], ["Ga", "8i", 0, 0, 0.3394], ["Ga", "16n", 0.2412, 0, 0.4195]], "relaxed_in": "r²SCAN", "starting_structure": "a calculated one from the Alexandria database"}, "ground_state": {"method": "r²SCAN", "program": "dft", "energy_above_hull_meV_per_atom": 25, "magnetic_order": "none"}, "notes_on_the_results": {"notes": ["At Ga1, a coarser mesh of k-points changes the gradient by 5%.", "At Ga2, a coarser mesh of k-points changes the gradient by 5%.", "By Löwdin's projections, Ga1's p orbital along the axis of Vzz holds 0.77 electrons, and the two across it 0.75 each on average; Ga2's p orbital along the axis of Vzz holds 0.77 electrons, and the two across it 0.75 each on average. These counts move charge from anions to cations, so they compare only between sites with like neighbours, and to about 0.03 electron. In our tests an imbalance of under 0.2 electron followed the gradient poorly.", "At Ba1, Ba2 and In, a coarser mesh of k-points may change the gradient by up to a quarter, or by 0.04 × 10²¹ V/m² where it is small."]}, "run_times": {"this_property": ["r²SCAN single point with electric field gradients, 2 runs (12 atoms): 11 s (480 k-points) and 20 s (245 k-points) on 16 vCPUs.", "r²SCAN single point (12 atoms, 245 k-points): 10 s on 16 vCPUs (AMD EPYC).", "Together these used 11 vCPU-minutes."]}}